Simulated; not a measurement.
{"formula": "Cu4ZnAl3", "space_group": "Pmma", "property": "Bader charges", "method": {"name": "r²SCAN, with Bader's analysis of the density", "program": "our DFT code", "known_error": "In our tests on over 100 crystals, our DFT code's and VASP's mean charges of an element differed by 0.01 e in the median, and by about 0.3 e at most, in perchlorates, where our DFT code's match a calculation with all the electrons."}, "notes": ["Sites are numbered by element in the order of the structure's list, and are given only where an element's atoms differ by 0.05 e or more.", "A Bader charge is not an oxidation state: in a salt it's usually smaller, and in an alloy it also counts how the atoms share the space.", "Our own script averages the atoms' charges, and gives any maximum of the density on a bond between two like atoms of a non-metal or metalloid to those atoms.", "Electrons between the atoms, as in an electride, count as an atom's unless the density has a maximum there."], "values": {"mean_charges_e": {"Cu": -0.96, "Zn": -0.05, "Al": 1.3}, "charges_of_unlike_sites_e": {"Cu1": -1.0, "Cu2": -0.92, "Al1": 1.36, "Al2": 1.29, "Al3": 1.24}, "mean_basin_volumes_Å3": {"Cu": 15.8, "Zn": 13.2, "Al": 8.7}}, "structure": {"cell": {"a": 8.457, "b": 5.464, "c": 4.44}, "sites": [["Cu", "4g", 0, 0.2515, 0], ["Cu", "4k", 0.25, 0.2505, 0.3751], ["Zn", "2c", 0, 0, 0.5], ["Al", "2d", 0, 0.5, 0.5], ["Al", "2e", 0.25, 0, 0.8841], ["Al", "2f", 0.25, 0.5, 0.891]], "relaxed_in": "r²SCAN", "starting_structure": "a calculated one from the Alexandria database"}, "ground_state": {"method": "r²SCAN", "program": "our DFT code", "energy_above_hull_meV_per_atom": 27, "magnetic_order": "none"}, "run_times": {"this_property": ["Our DFT code, r²SCAN single point with Bader charges (16 atoms, 450 k-points): 21 s on 16 vCPUs (AMD EPYC)."]}}